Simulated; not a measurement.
{"guest": "Ti", "face": "TiSi(210)", "about": "Ti in place of Si, from the face inwards. That bears on whether it gathers at the face of a growing film of TiSi, or is buried in it. The face was cut from the crystal with a = 6.52, b = 3.63, c = 4.99 Å, with Si and Ti outermost.", "method": "Plane-wave PAW DFT in VASP 6.6.1, with its usual datasets at 450 eV. rev-vdW-DF2 made the structures, from the proposals of the learned potential PET-MAD. RPBE, BEEF-vdW and r²SCAN+rVV10 are single points on those, with all lengths scaled to each one's own lattice. The face is an ideal one, in a small cell with no other defect, and energies are electronic unless they say otherwise. The slab is Ti40Si40, 10.6 Å thick with its lowest 24 atoms held, in a cell of 0.97 nm² by 24 Å. Its k-mesh is 2×2 shifted for structures and 3×4 shifted for energies, which are extrapolated from a Gaussian smearing of 0.2 eV, and have a dipole correction. The slab's runs have no spin, and each state was tested for a magnet from one start in rev-vdW-DF2. Against rev-vdW-DF2's, lengths are +1.0% in RPBE, +0.1% in BEEF-vdW, -0.2% in r²SCAN+rVV10. The guest is counted from solid Ti, and the atom that it replaces from solid Si, which needn't be in equilibrium with this compound.", "search": "One Si atom was replaced in each of 4 of its planes. At each site, PET-MAD relaxed 32 starts up to 1.5 Å off the site, and DFT the lowest one or two that stayed within 2.4 Å of it and left the other atoms on theirs. Any structure in which whole planes of the film had slid was set aside, even if lower, since these values are for the unfaulted film. The guest may be lower between the atoms, on top of the face, or where a neighbour has filled the site, none of which is sought here, and nor is any barrier.", "known_errors": ["Our check against measurements, mostly quoted ones, had only lone atoms in pure metals, with no halogen and only two on a lattice site. It added the interstitials' zero-point energies. For the deepest H's energy against the enthalpy of solution in the bulk, in 14 cases (H), rev-vdW-DF2 was off by a mean 0.11 eV (24% of their mean size), and by 21% in the changes between them, which met our mark. The first figure is 42% in RPBE, 52% in BEEF-vdW and 23% in r²SCAN+rVV10. For the face's state against the deepest, beside the enthalpy of segregation, in 15 cases (C, S, Si and H), rev-vdW-DF2 was off by a mean 0.29 eV (23% of their mean size), and by 56% in the changes between them, which missed our mark. The first figure is 25% in RPBE, 25% in BEEF-vdW and 30% in r²SCAN+rVV10. Those on a lattice site were off by 0.70 eV (50%) and 0.75 eV (79%), against measurements that we had marked beforehand as weak.", "In random samples, the differences between a case's states and tops moved by a mean 0.01 eV (1% of their mean size) and at most 0.10 eV, in 174 cases, with two more k-points each way in rev-vdW-DF2. Lone atoms' formation energies then moved by a mean 0.01 eV (1% of their mean size) and at most 0.14 eV, in 171 cases. The Bader charges' grid wasn't tested.", "Our DFT code, a second code with its own datasets, differed on the energies between states and tops by a mean 0.02 eV (1% of their mean size) and at most 0.14 eV, in 122 cases, and in r²SCAN+rVV10 by a mean 0.02 eV (1% of their mean size) and at most 0.15 eV, in 122 cases. It didn't repeat the formation energies.", "On lattice sites, a larger slab moved those differences in rev-vdW-DF2 by a mean 0.11 eV (13% of their mean size) and at most 0.53 eV, in 18 cases, and the formation energies by a mean 0.09 eV (5% of their mean size) and at most 0.59 eV, in 20 cases.", "Between the atoms, a larger slab moved those differences in rev-vdW-DF2 by a mean 0.08 eV (4% of their mean size) and at most 0.37 eV, in 9 cases, and the formation energies by a mean 0.05 eV (4% of their mean size) and at most 0.20 eV, in 9 cases.", "With three times the starts, on the same potential, 1 of 119 states and 1 of 15 tops were new or over 0.05 eV lower."], "sites": [{"site_under_the_outermost_atoms_Å": 0.0, "the_guest_lies": "in the site", "formation_energy_eV": {"rev-vdW-DF2": 2.5, "RPBE": 2.52, "BEEF-vdW": 2.48, "r²SCAN+rVV10": 2.8, "range": "0.32 eV, 12% of their mean size", "signs": "agree"}, "energy_over_that_at_5.0_Å_eV": {"rev-vdW-DF2": -0.13, "RPBE": -0.11, "BEEF-vdW": -0.17, "r²SCAN+rVV10": -0.06, "range": "0.11 eV, 94% of their mean size", "signs": "agree"}, "in_rev-vdW-DF2": {"move_off_the_site_Å": 0.46, "height_over_the_clean_face's_outermost_atoms_Å": 0.46, "nearest_neighbours_Å": {"Si": [2.51], "Ti": [2.66, 2.69, 2.8, 2.92, 2.96]}, "bader_charge_e": 0.01, "largest_move_of_a_film_atom_Å": 0.17, "it_and_its_neighbours_Å": "Ti 0.00 0.00 0.46; Si 0.90 2.00 -0.75; Ti -2.27 -1.04 -0.46; Ti 2.53 0.00 -0.45; Ti 0.58 -2.41 -0.84; Ti -1.68 2.00 -0.84; Ti 0.04 0.08 -2.50"}}, {"site_under_the_outermost_atoms_Å": 0.7, "the_guest_lies": "in the site", "formation_energy_eV": {"rev-vdW-DF2": 2.34, "RPBE": 2.4, "BEEF-vdW": 2.4, "r²SCAN+rVV10": 2.65, "range": "0.31 eV, 13% of their mean size", "signs": "agree"}, "energy_over_that_at_5.0_Å_eV": {"rev-vdW-DF2": -0.29, "RPBE": -0.22, "BEEF-vdW": -0.26, "r²SCAN+rVV10": -0.21, "range": "0.08 eV, 33% of their mean size", "signs": "agree"}, "in_rev-vdW-DF2": {"move_off_the_site_Å": 0.31, "height_over_the_clean_face's_outermost_atoms_Å": -0.36, "nearest_neighbours_Å": {"Si": [2.47, 2.63], "Ti": [2.53, 2.56, 2.63, 2.64, 3.04, 3.11]}, "bader_charge_e": 0.2, "largest_move_of_a_film_atom_Å": 0.15, "it_and_its_neighbours_Å": "Ti 0.00 0.00 -0.36; Si -2.40 0.41 0.05; Ti -0.71 2.43 -0.42; Ti 1.60 -2.00 -0.46; Si 0.21 1.49 -2.52; Ti 2.31 1.15 -0.87; Ti -1.52 -2.11 -0.82; Ti 0.85 -0.98 -3.11; Ti -2.10 0.37 -2.64"}}, {"site_under_the_outermost_atoms_Å": 3.4, "the_guest_lies": "in the site", "formation_energy_eV": {"rev-vdW-DF2": 2.67, "RPBE": 2.69, "BEEF-vdW": 2.72, "r²SCAN+rVV10": 2.93, "range": "0.26 eV, 9% of their mean size", "signs": "agree"}, "energy_over_that_at_5.0_Å_eV": {"rev-vdW-DF2": 0.05, "RPBE": 0.06, "BEEF-vdW": 0.06, "r²SCAN+rVV10": 0.07, "range": "0.02 eV, of values near zero", "signs": "agree"}, "in_rev-vdW-DF2": {"move_off_the_site_Å": 0.41, "height_over_the_clean_face's_outermost_atoms_Å": -3.5, "nearest_neighbours_Å": {"Ti": [2.49, 2.55, 2.6, 2.66, 2.75, 2.79, 3.06], "Si": [2.5, 2.53, 2.92]}, "bader_charge_e": 0.28, "largest_move_of_a_film_atom_Å": 0.29, "it_and_its_neighbours_Å": "Ti 0.00 0.00 -3.50; Ti 0.24 1.03 -5.75; Si -0.64 -2.22 -2.53; Si 1.81 -1.04 -4.93; Ti -2.48 -0.33 -3.00; Ti -0.33 2.39 -2.53; Ti 0.21 -0.32 -0.86; Ti 2.59 0.85 -3.15; Ti -0.47 -2.22 -5.12; Si -1.99 -0.28 -5.61; Ti 1.93 -2.23 -2.67"}}, {"site_under_the_outermost_atoms_Å": 5.0, "the_guest_lies": "in the site", "formation_energy_eV": {"rev-vdW-DF2": 2.63, "RPBE": 2.63, "BEEF-vdW": 2.66, "r²SCAN+rVV10": 2.86, "range": "0.23 eV, 9% of their mean size", "signs": "agree"}, "in_rev-vdW-DF2": {"move_off_the_site_Å": 0.39, "height_over_the_clean_face's_outermost_atoms_Å": -4.75, "nearest_neighbours_Å": {"Si": [2.52, 2.53, 2.91], "Ti": [2.55, 2.56, 2.58, 2.74, 2.77, 2.79, 3.06]}, "bader_charge_e": 0.38, "largest_move_of_a_film_atom_Å": 0.32, "it_and_its_neighbours_Å": "Ti 0.00 0.00 -4.75; Si -0.19 -2.08 -3.33; Si 2.18 -0.82 -5.74; Ti 1.72 1.81 -5.24; Ti -0.96 0.40 -2.40; Ti -1.73 1.66 -5.68; Ti -2.21 -1.59 -5.09; Ti 2.07 -0.89 -3.13; Ti 0.20 -0.36 -7.50; Si 1.38 1.50 -2.67; Ti 0.68 -2.87 -5.59"}}], "run_times": ["rev-vdW-DF2 single points on a crystal at several volumes in VASP, 3 runs (2 to 8 atoms): 395 to 549 s each on 16 vCPUs (AMD EPYC, Intel Xeon).", "RPBE single points on a crystal at several volumes in VASP, 3 runs (2 to 8 atoms): 23 to 211 s each on 16 vCPUs (AMD EPYC, Intel Xeon).", "BEEF-vdW single points on a crystal at several volumes in VASP, 3 runs (2 to 8 atoms): 395 to 566 s each on 16 vCPUs (AMD EPYC, Intel Xeon).", "r²SCAN+rVV10 single points on a crystal at several volumes in VASP, 3 runs (2 to 8 atoms): 160 to 863 s each on 16 vCPUs (AMD EPYC).", "a search with the learned potential PET-MAD, 5 runs (80 atoms): 58 to 89 s each on 16 vCPUs (AMD EPYC, Intel Xeon).", "rev-vdW-DF2 relaxation of a slab in VASP, with the learned potential PET-MAD choosing the steps, 6 runs (80 atoms): 752 to 1,654 s each on 16 vCPUs (AMD EPYC, Intel Xeon).", "rev-vdW-DF2 single point on a slab in VASP, with Bader's charges by critic2, 5 runs (80 atoms): 1,050 to 4,116 s each on 16 vCPUs (AMD EPYC, Intel Xeon).", "RPBE, BEEF-vdW and r²SCAN+rVV10 single points on a slab in VASP, 5 runs (80 atoms): 4,301 to 8,348 s each on 16 vCPUs (AMD EPYC, Intel Xeon).", "rev-vdW-DF2 test for spin in VASP, 5 runs (80 atoms): 1,394 to 7,003 s each on 16 vCPUs (AMD EPYC, Intel Xeon)."]}